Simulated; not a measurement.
{"formula": "MnPd2F8", "space_group": "C2/c", "property": "band gap", "method": {"name": "HSE06, without phonons or spin–orbit coupling", "program": "dft", "known_error": "In our tests on 44 magnetic insulators of 3d metals, HSE06 missed the measured gap, mostly an edge of absorption, by 0.7 eV on average, and was usually too wide."}, "notes": ["Whether the gap is direct is judged in the zone of the magnetic cell, which is twice as large as the crystal's primitive cell and folds its bands.", "The remaining notes are on the crystal's structure and ground state.", "r²SCAN+U can choose the wrong magnetic order, or give one to a crystal that really has none."], "caution": "The crystal's structure or ground state is in some doubt; see the notes after the results.", "structure": {"cell": {"a": 10.392, "b": 8.447, "c": 7.42, "beta": 110.6}, "sites": [["Mn", "4e", 0, 0.1664, 0.25], ["Pd", "8f", 0.134, 0.4924, 0.5857], ["F", "8f", 0.1215, 0.2728, 0.5069], ["F", "8f", 0.1297, 0.0135, 0.2912], ["F", "8f", 0.1377, 0.4158, 0.8404], ["F", "8f", 0.138, 0.2905, 0.1716]], "relaxed_in": "r²SCAN+U (U = 1.7 eV on Mn)", "starting_structure": "a calculated one from the Alexandria database"}, "values": {"band_gap_eV": 2.12, "gap_type": "indirect", "least_direct_gap_eV": 2.24, "sizes_of_the_largest_moments_within_atomic_spheres_μB": {"Mn": 3.26, "Pd": 0.37}}, "ground_state": {"method": "r²SCAN+U", "program": "dft", "energy_above_hull_meV_per_atom": 113, "band_gap_eV": 0.62, "magnetic_order": "antiferromagnetic"}, "notes_on_the_results": {"notes": ["The remaining notes are on the crystal's structure and ground state.", "In its magnetic order, a distortion shifts atoms by up to 0.02 Å, which is averaged out in the structure that is given."]}, "run_times": {"this_property": ["HSE06 single point with band energies (44 atoms, 18 k-points, bands at 6 k-points, spin-polarised): 1.9 min on 32 vCPUs (AMD EPYC)."]}}